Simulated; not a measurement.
{"formula": "MoPd3Pt4", "space_group": "I4/mmm", "property": "plasma frequency and Fermi velocity", "method": {"name": "r²SCAN", "program": "The DFT code and BoltzTraP2 26.3.1", "known_error": "In our tests on 28 metals, its plasma frequencies missed the measured ones by 13% in the median and were mostly too high, most of all in the magnets Fe and FeSn, at 1.7 and 2.6 times the measured."}, "notes": ["BoltzTraP2 interpolated the bands from 2669 irreducible k-points. The sums over the Fermi surface are at 300 K, without spin–orbit coupling. The plasma frequency is Drude's, unscreened. All electrons are taken to have one mean free path λ, which isn't calculated. Correlations that make electrons heavier are left out.", "These are the figures of the magnetic order that is given, and can change much with that order."], "caution": "The crystal's structure or ground state is in some doubt; see the notes after the results.", "values": {"plasma_frequency_eV": 4.34, "rms_fermi_velocity_1e5_m_per_s": 3.57, "resistivity_times_mean_free_path_1e-16_ohm_m2": 10.4, "lowest_plasma_frequency_eV": 3.62, "highest_plasma_frequency_eV": 4.66, "resistivity_times_mean_free_path_along_best_axis_1e-16_ohm_m2": 9.21, "resistivity_times_mean_free_path_along_worst_axis_1e-16_ohm_m2": 13.9, "spin_polarisation_of_current_percent": 6}, "structure": {"cell": {"a": 3.923, "c": 15.712}, "sites": [["Mo", "2a", 0, 0, 0], ["Pd", "2b", 0, 0, 0.5], ["Pd", "4e", 0, 0, 0.2516], ["Pt", "8g", 0, 0.5, 0.1205]], "relaxed_in": "r²SCAN", "starting_structure": "a calculated one from the Alexandria database"}, "ground_state": {"method": "r²SCAN", "program": "dft", "energy_above_hull_meV_per_atom": 21, "magnetic_order": "ferromagnetic", "kind_of_order_is_decided_in_this_method": false}, "notes_on_the_results": {"notes": ["The plasma frequency is 4.66 eV in the ab plane and 3.62 along c, with a root mean square of 4.34.", "The resistivity times λ is 9.21 × 10⁻¹⁶ Ω m² in the ab plane and 13.9 along c, with a harmonic mean of 10.4.", "The mean plasma frequency is 3.15 eV for the majority spin and 2.98 eV for the minority spin, which add in squares. In these sums the two spins have 0.48 and 0.37 states per eV and atom, with root-mean-square velocities of 3.45 and 3.73 × 10⁵ m/s. With one relaxation time, the current's spin polarisation is 6%, in favour of the majority spin.", "The remaining notes are on the crystal's structure and ground state.", "The magnetic order is undecided, since the lowest states are too close to rank with confidence. DFT often gives a metal weak moments that the real one lacks, so this one's may not be real.", "Spin–orbit coupling takes the ground state's largest spin moment from 0.29 to 0.20 μB."]}, "run_times": {"this_property": ["r²SCAN single point with band energies, 16 runs (8 atoms, 800 k-points, spin-polarised): from 19 s (bands at 65 k-points) to 33 s (bands at 320 k-points) on 16 vCPUs (AMD EPYC), summing to 6.6 min.", "BoltzTraP2, band interpolation and Boltzmann transport, 5 runs (8 atoms, 21 bands): from 6 s (65 irreducible k-points) to 79 s (2,669 irreducible k-points) on 4 vCPUs (AMD EPYC), summing to 2.1 min.", "Together these used 1.9 vCPU-hours."]}}